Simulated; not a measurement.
{"formula": "Sc7Sn3C2", "space_group": "Cmmm", "property": "orbital make-up of the electronic states", "method": {"name": "r²SCAN, with Löwdin's projections of the states", "program": "our DFT code", "known_error": "In our tests on 61 crystals, our DFT code and VASP agreed within 0.05 eV on a centre and 1 point on a share nine times in ten, but another choice of orbitals often changes a share by 10 to 60% of itself, and typically moves a centre by 0.1 eV, or by 0.3 for an early metal's d and 0.7 for a metal's p."}, "notes": ["Our DFT code projects the states on free atoms' orbitals, made orthogonal by Löwdin's method, and our own script averages over energy, so counts and shares are approximate.", "A shell's centre is the mean energy of the middle 80% of its filled states, over all its element's atoms, and its marks are the means around their 10% and 90% points. Its count includes its share of the bonds, so a formally empty shell has one too.", "Energies are from the Fermi level, and states are counted down to −17 eV. A shell may have gaps between its marks, so its centre is a mean and needn't be a level. Weight in a distant band can pull a mark far out, and the centre too.", "Densities of states are of both spins, and are converged to about 5%, except beside narrow peaks and in dips. Those at the Fermi level are averaged over about 0.1 eV, so beside a steep edge they take in its tail.", "The rest of the states lies in shells that aren't named, such as most elements' outer s, or in no orbital, as between the atoms. Most metals' empty p shells aren't projected on, so their neighbours' counts and shares take in part of that weight.", "The d shell of Sc is wide enough to take in part of the neighbours' states, so its weight in the filled states and at the Fermi level can be too high.", "These states are calculated without spin–orbit coupling, which would split Sn 5p."], "values": {"filled_shells": {"Sc 3d": {"electrons_per_atom": 1.8, "centre_eV": -2.35, "lower_mark_eV": null, "upper_mark_eV": -0.5}, "Sn 5s": {"electrons_per_atom": 1.4, "centre_eV": -7.95, "lower_mark_eV": -8.7, "upper_mark_eV": -5.7}, "Sn 5p": {"electrons_per_atom": 3.3, "centre_eV": -2.67, "lower_mark_eV": -4.4, "upper_mark_eV": -1.2}, "C 2p": {"electrons_per_atom": 3.5, "centre_eV": -2.94, "lower_mark_eV": -4.3, "upper_mark_eV": -2.0}}, "states_at_the_fermi_level_per_eV_per_atom": 0.42, "mean_states_per_eV_per_atom_in_ranges_from_the_fermi_level": {"−1.5 to 0 eV": 0.32, "−0.3 to 0 eV": 0.34, "0 to 0.3 eV": 0.55, "0 to 1.5 eV": 0.92}, "shares_at_the_fermi_level_percent": {"Sc 3d": 89, "Sn 5p": 4, "C 2p": 1, "Sn 5s": 1, "the rest": 5}, "states_at_the_fermi_level_per_eV_per_atom_of_its_element": {"Sc 3d": 0.64, "Sn 5s": 0.01, "Sn 5p": 0.072, "C 2p": 0.028}}, "structure": {"cell": {"a": 4.518, "b": 23.07, "c": 4.456}, "sites": [["Sc", "2a", 0, 0, 0], ["Sc", "4i", 0, 0.1977, 0], ["Sc", "4i", 0, 0.4005, 0], ["Sc", "4j", 0, 0.0969, 0.5], ["Sn", "2c", 0.5, 0, 0.5], ["Sn", "4j", 0, 0.3091, 0.5], ["C", "4i", 0, 0.0986, 0]], "relaxed_in": "r²SCAN", "starting_structure": "a calculated one from the Alexandria database"}, "ground_state": {"method": "r²SCAN", "program": "our DFT code", "energy_above_hull_meV_per_atom": 41, "magnetic_order": "none"}, "notes_on_the_results": {"notes": ["Part of Sc 3d lies far down, among the s bands, which pull its lower mark down to −6.5 eV, so that isn't given as a value.", "Within 1.5 eV of the Fermi level the density of states, per eV and atom and averaged over about 0.1 eV, is highest (1.68) at +1.25 eV. Within 1.5 eV of the Fermi level it is lowest (0.21) at −0.40 eV."]}, "run_times": {"this_property": ["Our DFT code, r²SCAN single point with density of states (12 atoms, 8×8×8 k-mesh, 15×15×15 k-mesh for the density of states): 52 s on 16 vCPUs (AMD EPYC)."]}}